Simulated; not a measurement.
{"formula": "ScHfGa3", "space_group": "Cmcm", "property": "plasma frequency and Fermi velocity", "method": {"name": "r²SCAN", "program": "The DFT code and BoltzTraP2 26.3.1", "known_error": "In our tests on 28 metals, its plasma frequencies missed the measured ones by 13% in the median and were mostly too high, most of all in the magnets Fe and FeSn, at 1.7 and 2.6 times the measured."}, "notes": ["BoltzTraP2 interpolated the bands from 527 irreducible k-points. The sums over the Fermi surface are at 300 K, without spin–orbit coupling. The plasma frequency is Drude's, unscreened. All electrons are taken to have one mean free path λ, which isn't calculated. Correlations that make electrons heavier are left out."], "values": {"plasma_frequency_eV": 4.37, "rms_fermi_velocity_1e5_m_per_s": 5.67, "resistivity_times_mean_free_path_1e-16_ohm_m2": 15.2, "lowest_plasma_frequency_eV": 3.0, "highest_plasma_frequency_eV": 6.06, "resistivity_times_mean_free_path_along_best_axis_1e-16_ohm_m2": 8.46, "resistivity_times_mean_free_path_along_worst_axis_1e-16_ohm_m2": 28.8}, "structure": {"cell": {"a": 3.36, "b": 25.449, "c": 4.171}, "sites": [["Sc", "4c", 0, 0.0741, 0.25], ["Hf", "4c", 0, 0.7867, 0.25], ["Ga", "4c", 0, 0.3794, 0.25], ["Ga", "4c", 0, 0.4754, 0.25], ["Ga", "4c", 0, 0.6764, 0.25]], "relaxed_in": "r²SCAN", "starting_structure": "a calculated one from the Alexandria database"}, "ground_state": {"method": "r²SCAN", "program": "dft", "energy_above_hull_meV_per_atom": 37, "magnetic_order": "none"}, "notes_on_the_results": {"notes": ["The plasma frequency is 6.06 eV along a, 3.42 along c and 3.00 along b, with a root mean square of 4.37. On their own k-mesh, these sums have 0.41 states per eV and atom at the Fermi level.", "The resistivity times λ is 8.46 × 10⁻¹⁶ Ω m² along a, 22.8 along c and 28.8 along b, with a harmonic mean of 15.2."]}, "run_times": {"this_property": ["r²SCAN single point with band energies, 5 runs (10 atoms, 384 k-points): from 9 s (bands at 96 k-points) to 18 s (bands at 527 k-points) on 16 vCPUs (AMD EPYC), summing to 78 s.", "BoltzTraP2, band interpolation and Boltzmann transport, 3 runs (10 atoms, 8 bands): from 6 s (96 irreducible k-points) to 9 s (527 irreducible k-points) on 4 vCPUs (AMD EPYC), summing to 22 s.", "Together these used 22 vCPU-minutes."]}}